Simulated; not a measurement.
{"formula": "CsMgPO4·6H2O", "space_group": "F-43m", "property": "lattice thermal conductivity", "of": {"temperature_K": 300}, "method": {"name": "harmonic phonons by finite displacements in r²SCAN", "program": "Our DFT code for the forces and phonopy 4.13 for the interpolation, with our own scripts for the force constants and sums", "known_error": "In our tests of r²SCAN, 11 of 136 crystals with a measured structure had an imaginary mode, and in 7 crystals whose lowest mode was at 20i to 73i cm⁻¹, VASP's lay within 9 cm⁻¹ of it."}, "notes": ["The remaining notes are on the crystal's structure and ground state.", "The gap in r²SCAN is typically 20 to 30% too narrow, by our tests."], "values": {"conductivity_W_per_m_K": null}, "structure": {"cell": {"a": 10.019}, "sites": [["Cs", "4a", 0, 0, 0], ["Mg", "4c", 0.25, 0.25, 0.25], ["H", "48h", 0.1922, 0.1922, 0.5117], ["P", "4b", 0.5, 0.5, 0.5], ["O", "16e", 0.5891, 0.5891, 0.5891], ["O", "24g", 0.0439, 0.25, 0.25]], "relaxed_in": "r²SCAN", "starting_structure": "a measured one from the Crystallography Open Database"}, "ground_state": {"method": "r²SCAN", "program": "our DFT code", "energy_above_hull_meV_per_atom": 0, "magnetic_order": "none"}, "notes_on_the_results": {"notes": ["No conductivity was calculated, since the Boltzmann equation needs every phonon to be real.", "There are imaginary modes at 3 of the 3 wavevectors that were calculated. The lowest calculated mode is 67i cm⁻¹ at L. It has 98% of its kinetic energy on O, and moves the atoms mostly across the wavevector. O moves furthest. So the crystal would distort at 0 K, unless zero-point motion prevents it. Heat can make such a structure stable, which harmonic phonons can't show."]}, "run_times": {"this_property": ["Our DFT code, r²SCAN single point (25 atoms, 4×4×4 k-mesh): 14 s on 4 vCPUs (AMD EPYC).", "Our DFT code, r²SCAN single point, 38 runs: from 7 s (25 atoms, 4×4×4 k-mesh) to 21 s (50 atoms, 32 k-points) on 16 vCPUs, summing to 8.9 min.", "Our DFT code, r²SCAN DFPT permittivity and Born charges with their ground state (25 atoms, 4×4×4 k-mesh, further k-points of its own for the field's response): 10 s on 16 vCPUs (AMD EPYC).", "phonopy, phonon spectrum and thermal properties from given force constants (25 atoms): 4 s on 4 vCPUs (AMD EPYC).", "phonopy, phonon density of states from given force constants (25 atoms): 3 s on 4 vCPUs (AMD EPYC).", "Together these used 2.4 vCPU-hours."]}}